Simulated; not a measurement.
{"material": "amorphous Ti₀.₈Tb₀.₂O₁.₁₆N₀.₅ on GaN", "family": "amorphous insulators on GaN and silicon carbide", "design": {"channel": "GaN", "host": "Ti", "guest": "Tb", "share": 0.2, "nitrogen": 0.3}, "what": "one periodic stack of amorphous Ti₀.₈Tb₀.₂O₁.₁₆N₀.₅ and GaN(0001), with two interfaces", "formula": "Ga120Tb8Ti32H18N142O52", "method": "Quenched from the melt with the learned potential PET-MAD, and partly relaxed in r²SCAN (our DFT code) with the channel's inner planes held. The barriers use this stack's line-up, HSE06 edges for the channel, and dielectric-dependent PBE0 edges for the vibrating glass. The channel is two mirrored halves, whose backs are capped with hydrogen and face each other across a gap.", "check_against_measurements": {"summary": "Barriers for holes were compared with 18 photoemission values from three groups, mostly of simple oxides on GaN. A change of insulator within one group's values was 0.63 eV off, against 1.03 eV for predicting no change, but among the metal oxides alone it was hardly better than predicting no change. Barriers for electrons failed the same check (1.6 eV off, no better than no change), and oxynitrides, the interface's own dipole and the other properties are unchecked.", "properties": {"barrier for holes": {"bar": "missed, with an error in a change of 0.63 eV, where 0.5 was allowed and predicting no change gives 1.03", "least_change_taken_as_resolved": "0.65 eV"}}, "failed": {"barrier for electrons": "an error in a change of 1.63 eV, against a bar of 0.50 and 1.60 for predicting no change"}}, "known_limit": "Against 12 measured cases on GaN and SiC, ten of this method's conduction edges were within about 0.8 eV, as often high as low. MgO's was about 3 eV too low, and that of an oxide of Al and Ti 1.5 eV too high. So a change in the barrier for electrons between insulators was no better than predicting none. Where our DFT code holds a lanthanide's 4f shell in the core, it uses pslibrary's PAW files with an added f projector. That projector was set by agreement with VASP, so a repeat in VASP isn't wholly independent.", "caveats": ["The learned potential treated Tb as Y. DFT has Tb with its 4f shell in the core, so the edges leave out any 4f levels.", "By our own rule, a cell is partly crystallised if its cations' strongest Bragg peak is over half a perfect crystal's. Glassy ones have 0.15 to 0.4 of it, and some lie between.", "The hybrid's gaps of these glasses can miss those of real films by about 2 eV either way. Silica's is 9.9 eV against a measured 8.9 (Afanas'ev and Stesmans, 2000), and MgO's barriers on GaN are 2.3 eV for holes and 0.1 for electrons, against a measured 1.2 and 2.8 (Supardan and colleagues, 2019)."], "against_photoemission": "This very pair wasn't compared. In the check's TiO₂ on GaN, the insulator's conduction edge over the channel's valence edge is 0.53 eV above one group's measured value, and the barrier for holes is 0.34 eV above one group's measured value. Nitrogen moves the valence edge, and this design may miss by another amount.", "quench_ps": 13.8, "partly_crystallised": false, "strongest_bragg_peak_of_the_cations": 0.304, "barriers_ev": {"electrons": 0.132, "holes": -0.079}, "r2scan_gap_at_one_k_point_ev": 1.902, "largest_force_left_ev_angstrom": 0.073, "structure_from_learned_potential": {"lattice_angstrom": [[9.567, 5.524, 0.0], [-9.567, 5.524, 0.0], [0.0, 0.0, 43.967]], "sites_fractional": [["Ga", 0.9972, 0.4985, 0.6375], ["Ga", 0.1655, 0.8356, 0.636], ["Ga", 0.9989, 0.0005, 0.6378], ["Ga", 0.1624, 0.334, 0.6411], ["Ga", 0.3306, 0.6697, 0.6413], ["Ga", 0.3298, 0.1677, 0.6385], ["Ga", 0.4952, 0.5047, 0.641], ["Ga", 0.6628, 0.8367, 0.6373], ["Ga", 0.4971, 0.0001, 0.6368], ["Ga", 0.661, 0.3318, 0.636], ["Ga", 0.8274, 0.6656, 0.6357], ["Ga", 0.8303, 0.1677, 0.6378], ["N", 0.1638, 0.6668, 0.6239], ["N", 0.3321, 0.0033, 0.6229], ["N", 0.1641, 0.1679, 0.6245], ["N", 0.3284, 0.5008, 0.6252], ["N", 0.4957, 0.8335, 0.623], ["N", 0.4942, 0.3363, 0.624], ["N", 0.6607, 0.6676, 0.623], ["N", 0.8336, 0.0026, 0.6234], ["N", 0.6651, 0.1681, 0.6226], ["N", 0.83, 0.4993, 0.6236], ["N", 0.9962, 0.8323, 0.6229], ["N", 0.9974, 0.3325, 0.6234], ["Ga", 0.1672, 0.6663, 0.5794], ["Ga", 0.3336, 0.001, 0.5787], ["Ga", 0.1665, 0.1676, 0.5796], ["Ga", 0.3327, 0.5002, 0.5805], ["Ga", 0.4989, 0.8325, 0.5791], ["Ga", 0.4985, 0.3343, 0.5794], ["Ga", 0.6648, 0.6663, 0.5789], ["Ga", 0.8335, 0.0004, 0.579], ["Ga", 0.6668, 0.1666, 0.5785], ["Ga", 0.8333, 0.4998, 0.5788], ["Ga", 0.9997, 0.8335, 0.5785], ["Ga", 0.0002, 0.333, 0.5793], ["N", 0.0, 0.5, 0.5645], ["N", 0.1667, 0.8333, 0.5645], ["N", 0.0, 0.0, 0.5645], ["N", 0.1667, 0.3333, 0.5645], ["N", 0.3333, 0.6667, 0.5645], ["N", 0.3333, 0.1667, 0.5645], ["N", 0.5, 0.5, 0.5645], ["N", 0.6667, 0.8333, 0.5645], ["N", 0.5, 0.0, 0.5645], ["N", 0.6667, 0.3333, 0.5645], ["N", 0.8333, 0.6667, 0.5645], ["N", 0.8333, 0.1667, 0.5645], ["Ga", 0.0, 0.5, 0.52], ["Ga", 0.1667, 0.8333, 0.52], ["Ga", 0.0, 0.0, 0.52], ["Ga", 0.1667, 0.3333, 0.52], ["Ga", 0.3333, 0.6667, 0.52], ["Ga", 0.3333, 0.1667, 0.52], ["Ga", 0.5, 0.5, 0.52], ["Ga", 0.6667, 0.8333, 0.52], ["Ga", 0.5, 0.0, 0.52], ["Ga", 0.6667, 0.3333, 0.52], ["Ga", 0.8333, 0.6667, 0.52], ["Ga", 0.8333, 0.1667, 0.52], ["N", 0.1667, 0.6667, 0.5054], ["N", 0.3333, 1.0, 0.5054], ["N", 0.1667, 0.1667, 0.5054], ["N", 0.3333, 0.5, 0.5054], ["N", 0.5, 0.8333, 0.5054], ["N", 0.5, 0.3333, 0.5054], ["N", 0.6667, 0.6667, 0.5054], ["N", 0.8333, 1.0, 0.5054], ["N", 0.6667, 0.1667, 0.5054], ["N", 0.8333, 0.5, 0.5054], ["N", 0.0, 0.8333, 0.5054], ["N", 1.0, 0.3333, 0.5054], ["Ga", 0.1667, 0.6667, 0.4609], ["Ga", 0.3333, 1.0, 0.4609], ["Ga", 0.1667, 0.1667, 0.4609], ["Ga", 0.3333, 0.5, 0.4609], ["Ga", 0.5, 0.8333, 0.4609], ["Ga", 0.5, 0.3333, 0.4609], ["Ga", 0.6667, 0.6667, 0.4609], ["Ga", 0.8333, 1.0, 0.4609], ["Ga", 0.6667, 0.1667, 0.4609], ["Ga", 0.8333, 0.5, 0.4609], ["Ga", 0.0, 0.8333, 0.4609], ["Ga", 1.0, 0.3333, 0.4609], ["N", 0.0, 0.5, 0.4464], ["N", 0.1667, 0.8333, 0.4464], ["N", 0.0, 0.0, 0.4464], ["N", 0.1667, 0.3333, 0.4464], ["N", 0.3333, 0.6667, 0.4464], ["N", 0.3333, 0.1667, 0.4464], ["N", 0.5, 0.5, 0.4464], ["N", 0.6667, 0.8333, 0.4464], ["N", 0.5, 0.0, 0.4464], ["N", 0.6667, 0.3333, 0.4464], ["N", 0.8333, 0.6667, 0.4464], ["N", 0.8333, 0.1667, 0.4464], ["Ga", 0.0, 0.5, 0.4019], ["Ga", 0.1667, 0.8333, 0.4019], ["Ga", 0.0, 0.0, 0.4019], ["Ga", 0.1667, 0.3333, 0.4019], ["Ga", 0.3333, 0.6667, 0.4019], ["Ga", 0.3333, 0.1667, 0.4019], ["Ga", 0.5, 0.5, 0.4019], ["Ga", 0.6667, 0.8333, 0.4019], ["Ga", 0.5, 0.0, 0.4019], ["Ga", 0.6667, 0.3333, 0.4019], ["Ga", 0.8333, 0.6667, 0.4019], ["Ga", 0.8333, 0.1667, 0.4019], ["N", 0.1667, 0.6667, 0.3873], ["N", 0.3333, 1.0, 0.3873], ["N", 0.1667, 0.1667, 0.3873], ["N", 0.3333, 0.5, 0.3873], ["N", 0.5, 0.8333, 0.3873], ["N", 0.5, 0.3333, 0.3873], ["N", 0.6667, 0.6667, 0.3873], ["N", 0.8333, 1.0, 0.3873], ["N", 0.6667, 0.1667, 0.3873], ["N", 0.8333, 0.5, 0.3873], ["N", 0.0, 0.8333, 0.3873], ["N", 1.0, 0.3333, 0.3873], ["H", 0.3333, 1.0, 0.3641], ["H", 0.1667, 0.1667, 0.3641], ["H", 0.3333, 0.5, 0.3641], ["H", 0.5, 0.8333, 0.3641], ["H", 0.6667, 0.6667, 0.3641], ["H", 0.6667, 0.1667, 0.3641], ["H", 0.8333, 0.5, 0.3641], ["H", 0.0, 0.8333, 0.3641], ["H", 1.0, 0.3333, 0.3641], ["Ga", 0.0089, 0.5047, 0.999], ["Ga", 0.1699, 0.8324, 0.0029], ["Ga", 0.9965, 0.996, 0.9986], ["Ga", 0.1684, 0.3298, 0.9997], ["Ga", 0.3393, 0.6706, 0.0026], ["Ga", 0.335, 0.1646, 0.9994], ["Ga", 0.4969, 0.4943, 0.999], ["Ga", 0.6693, 0.8356, 0.0017], ["Ga", 0.5041, 0.0047, 0.0004], ["Ga", 0.6714, 0.3349, 0.0003], ["Ga", 0.8315, 0.6668, 0.9991], ["Ga", 0.8351, 0.1697, 0.9992], ["N", 0.1706, 0.6664, 0.0158], ["N", 0.3352, 0.001, 0.0152], ["N", 0.1665, 0.1616, 0.0141], ["N", 0.3336, 0.499, 0.014], ["N", 0.5041, 0.8386, 0.0154], ["N", 0.5005, 0.3309, 0.0146], ["N", 0.6632, 0.6633, 0.0143], ["N", 0.8351, 0.0021, 0.0149], ["N", 0.6712, 0.1697, 0.0154], ["N", 0.8404, 0.504, 0.0135], ["N", 0.9995, 0.8311, 0.0141], ["N", 0.006, 0.3379, 0.014], ["Ga", 0.1665, 0.6658, 0.0598], ["Ga", 0.3342, 0.001, 0.0594], ["Ga", 0.1665, 0.1655, 0.0586], ["Ga", 0.3334, 0.4992, 0.0589], ["Ga", 0.501, 0.8349, 0.0596], ["Ga", 0.4999, 0.3327, 0.0589], ["Ga", 0.6659, 0.6657, 0.0589], ["Ga", 0.834, 0.0009, 0.059], ["Ga", 0.6677, 0.1671, 0.0591], ["Ga", 0.8347, 0.5008, 0.0585], ["Ga", 0.9992, 0.8331, 0.0588], ["Ga", 0.0009, 0.3341, 0.0586], ["N", 0.0, 0.5, 0.0736], ["N", 0.1667, 0.8333, 0.0736], ["N", 0.0, 0.0, 0.0736], ["N", 0.1667, 0.3333, 0.0736], ["N", 0.3333, 0.6667, 0.0736], ["N", 0.3333, 0.1667, 0.0736], ["N", 0.5, 0.5, 0.0736], ["N", 0.6667, 0.8333, 0.0736], ["N", 0.5, 0.0, 0.0736], ["N", 0.6667, 0.3333, 0.0736], ["N", 0.8333, 0.6667, 0.0736], ["N", 0.8333, 0.1667, 0.0736], ["Ga", 0.0, 0.5, 0.1181], ["Ga", 0.1667, 0.8333, 0.1181], ["Ga", 0.0, 0.0, 0.1181], ["Ga", 0.1667, 0.3333, 0.1181], ["Ga", 0.3333, 0.6667, 0.1181], ["Ga", 0.3333, 0.1667, 0.1181], ["Ga", 0.5, 0.5, 0.1181], ["Ga", 0.6667, 0.8333, 0.1181], ["Ga", 0.5, 0.0, 0.1181], ["Ga", 0.6667, 0.3333, 0.1181], ["Ga", 0.8333, 0.6667, 0.1181], ["Ga", 0.8333, 0.1667, 0.1181], ["N", 0.1667, 0.6667, 0.1327], ["N", 0.3333, 1.0, 0.1327], ["N", 0.1667, 0.1667, 0.1327], ["N", 0.3333, 0.5, 0.1327], ["N", 0.5, 0.8333, 0.1327], ["N", 0.5, 0.3333, 0.1327], ["N", 0.6667, 0.6667, 0.1327], ["N", 0.8333, 1.0, 0.1327], ["N", 0.6667, 0.1667, 0.1327], ["N", 0.8333, 0.5, 0.1327], ["N", 0.0, 0.8333, 0.1327], ["N", 1.0, 0.3333, 0.1327], ["Ga", 0.1667, 0.6667, 0.1772], ["Ga", 0.3333, 1.0, 0.1772], ["Ga", 0.1667, 0.1667, 0.1772], ["Ga", 0.3333, 0.5, 0.1772], ["Ga", 0.5, 0.8333, 0.1772], ["Ga", 0.5, 0.3333, 0.1772], ["Ga", 0.6667, 0.6667, 0.1772], ["Ga", 0.8333, 1.0, 0.1772], ["Ga", 0.6667, 0.1667, 0.1772], ["Ga", 0.8333, 0.5, 0.1772], ["Ga", 0.0, 0.8333, 0.1772], ["Ga", 1.0, 0.3333, 0.1772], ["N", 0.0, 0.5, 0.1918], ["N", 0.1667, 0.8333, 0.1918], ["N", 0.0, 0.0, 0.1918], ["N", 0.1667, 0.3333, 0.1918], ["N", 0.3333, 0.6667, 0.1918], ["N", 0.3333, 0.1667, 0.1918], ["N", 0.5, 0.5, 0.1918], ["N", 0.6667, 0.8333, 0.1918], ["N", 0.5, 0.0, 0.1918], ["N", 0.6667, 0.3333, 0.1918], ["N", 0.8333, 0.6667, 0.1918], ["N", 0.8333, 0.1667, 0.1918], ["Ga", 0.0, 0.5, 0.2363], ["Ga", 0.1667, 0.8333, 0.2363], ["Ga", 0.0, 0.0, 0.2363], ["Ga", 0.1667, 0.3333, 0.2363], ["Ga", 0.3333, 0.6667, 0.2363], ["Ga", 0.3333, 0.1667, 0.2363], ["Ga", 0.5, 0.5, 0.2363], ["Ga", 0.6667, 0.8333, 0.2363], ["Ga", 0.5, 0.0, 0.2363], ["Ga", 0.6667, 0.3333, 0.2363], ["Ga", 0.8333, 0.6667, 0.2363], ["Ga", 0.8333, 0.1667, 0.2363], ["N", 0.1667, 0.6667, 0.2508], ["N", 0.3333, 1.0, 0.2508], ["N", 0.1667, 0.1667, 0.2508], ["N", 0.3333, 0.5, 0.2508], ["N", 0.5, 0.8333, 0.2508], ["N", 0.5, 0.3333, 0.2508], ["N", 0.6667, 0.6667, 0.2508], ["N", 0.8333, 1.0, 0.2508], ["N", 0.6667, 0.1667, 0.2508], ["N", 0.8333, 0.5, 0.2508], ["N", 0.0, 0.8333, 0.2508], ["N", 1.0, 0.3333, 0.2508], ["H", 0.3333, 1.0, 0.274], ["H", 0.1667, 0.1667, 0.274], ["H", 0.3333, 0.5, 0.274], ["H", 0.5, 0.8333, 0.274], ["H", 0.6667, 0.6667, 0.274], ["H", 0.6667, 0.1667, 0.274], ["H", 0.8333, 0.5, 0.274], ["H", 0.0, 0.8333, 0.274], ["H", 1.0, 0.3333, 0.274], ["O", 0.1208, 0.3701, 0.8492], ["N", 0.7726, 0.6638, 0.8314], ["Ti", 0.2079, 0.6955, 0.9371], ["Tb", 0.1441, 0.6685, 0.7086], ["O", 0.1757, 0.1477, 0.9076], ["N", 0.3738, 0.5564, 0.7382], ["Ti", 0.2272, 0.5376, 0.7614], ["Ti", 0.8772, 0.7071, 0.7491], ["Ti", 0.8165, 0.538, 0.8111], ["Ti", 0.7997, 0.1937, 0.7689], ["Tb", 0.1509, 0.9564, 0.9289], ["O", 0.4765, 0.6406, 0.8517], ["Ti", 0.6444, 0.4834, 0.6994], ["O", 0.8967, 0.1532, 0.737], ["O", 0.4874, 0.1864, 0.7807], ["N", 0.8686, 0.2021, 0.9575], ["N", 0.6754, 0.3525, 0.9575], ["N", 0.6067, 0.9792, 0.8522], ["O", 0.0505, 0.5435, 0.955], ["O", 0.66, 0.8302, 0.9593], ["O", 0.321, 0.4133, 0.8968], ["Ti", 0.5404, 0.1919, 0.9375], ["O", 0.2471, 0.5274, 0.8025], ["O", 0.5107, 0.3331, 0.7274], ["Tb", 0.4385, 0.963, 0.7638], ["Tb", 0.3063, 0.3397, 0.7183], ["Ti", 0.578, 0.5758, 0.817], ["O", 0.8561, 0.9587, 0.8382], ["O", 0.4718, 0.1765, 0.856], ["N", 0.6154, 0.6597, 0.9127], ["O", 0.1759, 0.3028, 0.7688], ["N", 0.6764, 0.8591, 0.6808], ["O", 0.4727, 0.4612, 0.9571], ["Ti", 0.6226, 0.3466, 0.7635], ["Ti", 0.315, 0.2977, 0.9312], ["Ti", 0.6564, 0.0131, 0.7014], ["O", 0.3192, 0.1516, 0.682], ["O", 0.9957, 0.4836, 0.6797], ["N", 0.0252, 0.5231, 0.8799], ["Ti", 0.1642, 0.4515, 0.8887], ["Ti", 0.2173, 0.3526, 0.8114], ["Tb", 0.4041, 0.7917, 0.8664], ["N", 0.0304, 0.3003, 0.907], ["O", 0.8529, 0.1914, 0.8566], ["O", 0.1304, 0.0979, 0.733], ["O", 0.4968, 0.3234, 0.9116], ["O", 0.8229, 0.171, 0.6808], ["N", 0.6679, 0.0184, 0.7856], ["Ti", 0.7593, 0.0465, 0.8264], ["Ti", 0.1491, 0.7418, 0.7977], ["O", 0.1522, 0.1619, 0.8258], ["O", 0.633, 0.332, 0.6784], ["Ti", 0.4731, 0.6823, 0.7063], ["N", 0.5036, 0.5194, 0.6854], ["N", 0.9722, 0.9731, 0.9555], ["O", 0.9502, 0.8185, 0.9053], ["O", 0.7985, 0.6577, 0.6784], ["Ti", 0.1684, 0.9804, 0.705], ["Ti", 0.0201, 0.1204, 0.7612], ["O", 0.0336, 0.8033, 0.7261], ["Ti", 0.9935, 0.3272, 0.7002], ["N", 0.7653, 0.7835, 0.735], ["N", 0.2282, 0.7152, 0.7622], ["N", 0.1374, 0.3191, 0.684], ["Ti", 0.0859, 0.7296, 0.8708], ["Ti", 0.9179, 0.8387, 0.8198], ["Ti", 0.5169, 0.741, 0.9329], ["O", 0.7968, 0.6643, 0.957], ["O", 0.1707, 0.8505, 0.678], ["O", 0.0534, 0.8611, 0.8461], ["O", 0.9246, 0.2092, 0.797], ["Ti", 0.6617, 0.5061, 0.9348], ["Ti", 0.4932, 0.1528, 0.703], ["O", 0.6256, 0.1504, 0.7312], ["O", 0.3399, 0.1566, 0.9551], ["O", 0.5662, 0.4585, 0.8577], ["O", 0.9983, 0.5337, 0.816], ["Ti", 0.8315, 0.8381, 0.9292], ["N", 0.6478, 0.4894, 0.7891], ["N", 0.3354, 0.6873, 0.684], ["O", 0.1772, 0.2932, 0.9579], ["O", 0.5472, 0.886, 0.9082], ["O", 0.2149, 0.7461, 0.8411], ["N", 0.5605, 0.8678, 0.734], ["O", 0.595, 0.7214, 0.7926], ["O", 0.3578, 0.7007, 0.9604], ["Ti", 0.9809, 0.1572, 0.938], ["O", 0.7743, 0.5281, 0.7332], ["O", 0.2708, 0.9324, 0.7979], ["N", 0.2102, 0.8094, 0.9013], ["O", 0.7677, 0.3902, 0.8444], ["O", 0.0706, 0.4514, 0.7338], ["Tb", 0.8741, 0.3794, 0.9252], ["O", 0.9968, 0.9685, 0.6805], ["Ti", 0.6953, 0.055, 0.8891], ["Ti", 0.612, 0.3191, 0.8742], ["Tb", 0.341, 0.1449, 0.8183], ["O", 0.5114, 0.0436, 0.9596], ["O", 0.333, 0.0124, 0.7258], ["Ti", 0.6774, 0.8569, 0.7639], ["O", 0.9152, 0.9518, 0.7804], ["O", 0.1907, 0.8261, 0.9611], ["O", 0.3937, 0.3891, 0.8128], ["O", 0.8429, 0.0102, 0.9062], ["O", 0.7611, 0.4896, 0.9045], ["O", 0.7826, 0.3488, 0.7773], ["N", 0.6592, 0.1992, 0.9027], ["Tb", 0.0266, 0.1339, 0.8678], ["Ti", 0.8191, 0.8266, 0.6946], ["N", 0.958, 0.7173, 0.7887], ["Ti", 0.4976, 0.5411, 0.8815], ["Ti", 0.9484, 0.4053, 0.8462], ["N", 0.5216, 0.0305, 0.6793], ["O", 0.308, 0.6346, 0.9064]]}, "structure_after_r2scan": {"lattice_angstrom": [[9.567, 5.524, 0.0], [-9.567, 5.524, 0.0], [0.0, 0.0, 43.967]], "sites_fractional": [["Ga", 0.9978, 0.4971, 0.6375], ["Ga", 0.1661, 0.8336, 0.6355], ["Ga", 0.0001, 0.9992, 0.6377], ["Ga", 0.163, 0.3323, 0.6408], ["Ga", 0.3326, 0.6683, 0.6411], ["Ga", 0.3307, 0.1657, 0.6382], ["Ga", 0.496, 0.503, 0.6409], ["Ga", 0.6636, 0.835, 0.6376], ["Ga", 0.498, 0.9986, 0.6366], ["Ga", 0.6617, 0.3305, 0.6357], ["Ga", 0.8282, 0.6642, 0.6357], ["Ga", 0.8312, 0.166, 0.6383], ["N", 0.1649, 0.6649, 0.6238], ["N", 0.3331, 0.0019, 0.6226], ["N", 0.165, 0.1665, 0.6243], ["N", 0.3294, 0.4994, 0.6251], ["N", 0.4971, 0.8324, 0.623], ["N", 0.495, 0.3349, 0.6239], ["N", 0.6617, 0.6665, 0.6231], ["N", 0.8344, 0.0014, 0.6236], ["N", 0.6666, 0.1671, 0.6227], ["N", 0.8309, 0.4982, 0.6235], ["N", 0.9967, 0.8309, 0.6227], ["N", 0.9976, 0.331, 0.6235], ["Ga", 0.1673, 0.666, 0.5794], ["Ga", 0.3339, 0.001, 0.5786], ["Ga", 0.1666, 0.1674, 0.5796], ["Ga", 0.3329, 0.5, 0.5804], ["Ga", 0.4991, 0.8325, 0.5791], ["Ga", 0.4985, 0.3341, 0.5794], ["Ga", 0.6648, 0.6662, 0.5791], ["Ga", 0.8335, 0.0003, 0.5792], ["Ga", 0.6672, 0.1666, 0.5786], ["Ga", 0.8336, 0.4998, 0.5788], ["Ga", 0.9995, 0.8333, 0.5786], ["Ga", 0.0001, 0.3327, 0.5794], ["N", 0.0, 0.5, 0.5645], ["N", 0.1667, 0.8333, 0.5645], ["N", 0.0, 0.0, 0.5645], ["N", 0.1667, 0.3333, 0.5645], ["N", 0.3333, 0.6667, 0.5645], ["N", 0.3333, 0.1667, 0.5645], ["N", 0.5, 0.5, 0.5645], ["N", 0.6667, 0.8333, 0.5645], ["N", 0.5, 0.0, 0.5645], ["N", 0.6667, 0.3333, 0.5645], ["N", 0.8333, 0.6667, 0.5645], ["N", 0.8333, 0.1667, 0.5645], ["Ga", 0.0, 0.5, 0.52], ["Ga", 0.1667, 0.8333, 0.52], ["Ga", 0.0, 0.0, 0.52], ["Ga", 0.1667, 0.3333, 0.52], ["Ga", 0.3333, 0.6667, 0.52], ["Ga", 0.3333, 0.1667, 0.52], ["Ga", 0.5, 0.5, 0.52], ["Ga", 0.6667, 0.8333, 0.52], ["Ga", 0.5, 0.0, 0.52], ["Ga", 0.6667, 0.3333, 0.52], ["Ga", 0.8333, 0.6667, 0.52], ["Ga", 0.8333, 0.1667, 0.52], ["N", 0.1667, 0.6667, 0.5054], ["N", 0.3333, 1.0, 0.5054], ["N", 0.1667, 0.1667, 0.5054], ["N", 0.3333, 0.5, 0.5054], ["N", 0.5, 0.8333, 0.5054], ["N", 0.5, 0.3333, 0.5054], ["N", 0.6667, 0.6667, 0.5054], ["N", 0.8333, 1.0, 0.5054], ["N", 0.6667, 0.1667, 0.5054], ["N", 0.8333, 0.5, 0.5054], ["N", 0.0, 0.8333, 0.5054], ["N", 1.0, 0.3333, 0.5054], ["Ga", 0.1667, 0.6667, 0.4609], ["Ga", 0.3333, 1.0, 0.4609], ["Ga", 0.1667, 0.1667, 0.4609], ["Ga", 0.3333, 0.5, 0.4609], ["Ga", 0.5, 0.8333, 0.4609], ["Ga", 0.5, 0.3333, 0.4609], ["Ga", 0.6667, 0.6667, 0.4609], ["Ga", 0.8333, 1.0, 0.4609], ["Ga", 0.6667, 0.1667, 0.4609], ["Ga", 0.8333, 0.5, 0.4609], ["Ga", 0.0, 0.8333, 0.4609], ["Ga", 1.0, 0.3333, 0.4609], ["N", 0.0, 0.5, 0.4464], ["N", 0.1667, 0.8333, 0.4464], ["N", 0.0, 0.0, 0.4464], ["N", 0.1667, 0.3333, 0.4464], ["N", 0.3333, 0.6667, 0.4464], ["N", 0.3333, 0.1667, 0.4464], ["N", 0.5, 0.5, 0.4464], ["N", 0.6667, 0.8333, 0.4464], ["N", 0.5, 0.0, 0.4464], ["N", 0.6667, 0.3333, 0.4464], ["N", 0.8333, 0.6667, 0.4464], ["N", 0.8333, 0.1667, 0.4464], ["Ga", 0.0, 0.5, 0.4019], ["Ga", 0.1667, 0.8333, 0.4019], ["Ga", 0.0, 0.0, 0.4019], ["Ga", 0.1667, 0.3333, 0.4019], ["Ga", 0.3333, 0.6667, 0.4019], ["Ga", 0.3333, 0.1667, 0.4019], ["Ga", 0.5, 0.5, 0.4019], ["Ga", 0.6667, 0.8333, 0.4019], ["Ga", 0.5, 0.0, 0.4019], ["Ga", 0.6667, 0.3333, 0.4019], ["Ga", 0.8333, 0.6667, 0.4019], ["Ga", 0.8333, 0.1667, 0.4019], ["N", 0.1667, 0.6667, 0.3873], ["N", 0.3333, 1.0, 0.3873], ["N", 0.1667, 0.1667, 0.3873], ["N", 0.3333, 0.5, 0.3873], ["N", 0.5, 0.8333, 0.3873], ["N", 0.5, 0.3333, 0.3873], ["N", 0.6667, 0.6667, 0.3873], ["N", 0.8333, 1.0, 0.3873], ["N", 0.6667, 0.1667, 0.3873], ["N", 0.8333, 0.5, 0.3873], ["N", 0.0, 0.8333, 0.3873], ["N", 1.0, 0.3333, 0.3873], ["H", 0.3333, 1.0, 0.3641], ["H", 0.1667, 0.1667, 0.3641], ["H", 0.3333, 0.5, 0.3641], ["H", 0.5, 0.8333, 0.3641], ["H", 0.6667, 0.6667, 0.3641], ["H", 0.6667, 0.1667, 0.3641], ["H", 0.8333, 0.5, 0.3641], ["H", 0.0, 0.8333, 0.3641], ["H", 1.0, 0.3333, 0.3641], ["Ga", 0.0093, 0.5048, 0.999], ["Ga", 0.1707, 0.8327, 0.0025], ["Ga", 0.9973, 0.9962, 0.9988], ["Ga", 0.1693, 0.3298, 0.9999], ["Ga", 0.3396, 0.6709, 0.0026], ["Ga", 0.3355, 0.1648, 0.9994], ["Ga", 0.4976, 0.4945, 0.999], ["Ga", 0.6691, 0.8354, 0.0016], ["Ga", 0.5043, 0.0051, 0.0004], ["Ga", 0.6717, 0.3353, 0.0003], ["Ga", 0.8316, 0.6667, 0.9991], ["Ga", 0.8356, 0.1699, 0.9992], ["N", 0.1711, 0.6668, 0.0158], ["N", 0.3356, 0.0011, 0.0152], ["N", 0.1675, 0.162, 0.0143], ["N", 0.3344, 0.4994, 0.0141], ["N", 0.5045, 0.839, 0.0154], ["N", 0.5009, 0.3312, 0.0147], ["N", 0.6638, 0.6636, 0.0144], ["N", 0.8352, 0.002, 0.0149], ["N", 0.6715, 0.17, 0.0154], ["N", 0.8411, 0.5044, 0.0136], ["N", 0.0001, 0.8307, 0.014], ["N", 0.007, 0.3382, 0.0141], ["Ga", 0.1665, 0.6659, 0.0597], ["Ga", 0.3342, 0.0011, 0.0593], ["Ga", 0.1668, 0.1655, 0.0586], ["Ga", 0.3334, 0.4992, 0.0589], ["Ga", 0.5011, 0.835, 0.0595], ["Ga", 0.4999, 0.3328, 0.0588], ["Ga", 0.666, 0.6657, 0.0588], ["Ga", 0.8339, 0.0009, 0.0589], ["Ga", 0.6677, 0.1672, 0.0591], ["Ga", 0.8347, 0.5008, 0.0584], ["Ga", 0.9994, 0.8331, 0.0587], ["Ga", 0.001, 0.3342, 0.0586], ["N", 0.0, 0.5, 0.0736], ["N", 0.1667, 0.8333, 0.0736], ["N", 0.0, 0.0, 0.0736], ["N", 0.1667, 0.3333, 0.0736], ["N", 0.3333, 0.6667, 0.0736], ["N", 0.3333, 0.1667, 0.0736], ["N", 0.5, 0.5, 0.0736], ["N", 0.6667, 0.8333, 0.0736], ["N", 0.5, 0.0, 0.0736], ["N", 0.6667, 0.3333, 0.0736], ["N", 0.8333, 0.6667, 0.0736], ["N", 0.8333, 0.1667, 0.0736], ["Ga", 0.0, 0.5, 0.1181], ["Ga", 0.1667, 0.8333, 0.1181], ["Ga", 0.0, 0.0, 0.1181], ["Ga", 0.1667, 0.3333, 0.1181], ["Ga", 0.3333, 0.6667, 0.1181], ["Ga", 0.3333, 0.1667, 0.1181], ["Ga", 0.5, 0.5, 0.1181], ["Ga", 0.6667, 0.8333, 0.1181], ["Ga", 0.5, 0.0, 0.1181], ["Ga", 0.6667, 0.3333, 0.1181], ["Ga", 0.8333, 0.6667, 0.1181], ["Ga", 0.8333, 0.1667, 0.1181], ["N", 0.1667, 0.6667, 0.1327], ["N", 0.3333, 1.0, 0.1327], ["N", 0.1667, 0.1667, 0.1327], ["N", 0.3333, 0.5, 0.1327], ["N", 0.5, 0.8333, 0.1327], ["N", 0.5, 0.3333, 0.1327], ["N", 0.6667, 0.6667, 0.1327], ["N", 0.8333, 1.0, 0.1327], ["N", 0.6667, 0.1667, 0.1327], ["N", 0.8333, 0.5, 0.1327], ["N", 0.0, 0.8333, 0.1327], ["N", 1.0, 0.3333, 0.1327], ["Ga", 0.1667, 0.6667, 0.1772], ["Ga", 0.3333, 1.0, 0.1772], ["Ga", 0.1667, 0.1667, 0.1772], ["Ga", 0.3333, 0.5, 0.1772], ["Ga", 0.5, 0.8333, 0.1772], ["Ga", 0.5, 0.3333, 0.1772], ["Ga", 0.6667, 0.6667, 0.1772], ["Ga", 0.8333, 1.0, 0.1772], ["Ga", 0.6667, 0.1667, 0.1772], ["Ga", 0.8333, 0.5, 0.1772], ["Ga", 0.0, 0.8333, 0.1772], ["Ga", 1.0, 0.3333, 0.1772], ["N", 0.0, 0.5, 0.1918], ["N", 0.1667, 0.8333, 0.1918], ["N", 0.0, 0.0, 0.1918], ["N", 0.1667, 0.3333, 0.1918], ["N", 0.3333, 0.6667, 0.1918], ["N", 0.3333, 0.1667, 0.1918], ["N", 0.5, 0.5, 0.1918], ["N", 0.6667, 0.8333, 0.1918], ["N", 0.5, 0.0, 0.1918], ["N", 0.6667, 0.3333, 0.1918], ["N", 0.8333, 0.6667, 0.1918], ["N", 0.8333, 0.1667, 0.1918], ["Ga", 0.0, 0.5, 0.2363], ["Ga", 0.1667, 0.8333, 0.2363], ["Ga", 0.0, 0.0, 0.2363], ["Ga", 0.1667, 0.3333, 0.2363], ["Ga", 0.3333, 0.6667, 0.2363], ["Ga", 0.3333, 0.1667, 0.2363], ["Ga", 0.5, 0.5, 0.2363], ["Ga", 0.6667, 0.8333, 0.2363], ["Ga", 0.5, 0.0, 0.2363], ["Ga", 0.6667, 0.3333, 0.2363], ["Ga", 0.8333, 0.6667, 0.2363], ["Ga", 0.8333, 0.1667, 0.2363], ["N", 0.1667, 0.6667, 0.2508], ["N", 0.3333, 1.0, 0.2508], ["N", 0.1667, 0.1667, 0.2508], ["N", 0.3333, 0.5, 0.2508], ["N", 0.5, 0.8333, 0.2508], ["N", 0.5, 0.3333, 0.2508], ["N", 0.6667, 0.6667, 0.2508], ["N", 0.8333, 1.0, 0.2508], ["N", 0.6667, 0.1667, 0.2508], ["N", 0.8333, 0.5, 0.2508], ["N", 0.0, 0.8333, 0.2508], ["N", 1.0, 0.3333, 0.2508], ["H", 0.3333, 1.0, 0.274], ["H", 0.1667, 0.1667, 0.274], ["H", 0.3333, 0.5, 0.274], ["H", 0.5, 0.8333, 0.274], ["H", 0.6667, 0.6667, 0.274], ["H", 0.6667, 0.1667, 0.274], ["H", 0.8333, 0.5, 0.274], ["H", 0.0, 0.8333, 0.274], ["H", 1.0, 0.3333, 0.274], ["O", 0.1244, 0.3616, 0.8498], ["N", 0.7737, 0.6594, 0.8313], ["Ti", 0.2079, 0.6927, 0.9371], ["Tb", 0.1485, 0.6661, 0.7088], ["O", 0.1813, 0.1476, 0.9072], ["N", 0.3777, 0.5546, 0.7381], ["Ti", 0.2315, 0.5362, 0.7616], ["Ti", 0.8809, 0.7032, 0.7482], ["Ti", 0.8156, 0.534, 0.8104], ["Ti", 0.808, 0.2012, 0.7714], ["Tb", 0.1513, 0.9544, 0.928], ["O", 0.4772, 0.6375, 0.8514], ["Ti", 0.6436, 0.4781, 0.6991], ["O", 0.9066, 0.1607, 0.7399], ["O", 0.4887, 0.1828, 0.7803], ["N", 0.869, 0.2023, 0.9577], ["N", 0.6782, 0.3532, 0.9575], ["N", 0.6077, 0.9793, 0.8531], ["O", 0.0499, 0.5418, 0.9553], ["O", 0.6592, 0.8271, 0.9595], ["O", 0.3238, 0.4124, 0.8975], ["Ti", 0.5426, 0.1924, 0.9379], ["O", 0.2492, 0.5235, 0.8025], ["O", 0.5095, 0.328, 0.7268], ["Tb", 0.4412, 0.9611, 0.7637], ["Tb", 0.3077, 0.3378, 0.7179], ["Ti", 0.5787, 0.5744, 0.8175], ["O", 0.856, 0.957, 0.839], ["O", 0.4687, 0.1754, 0.8569], ["N", 0.6148, 0.6565, 0.9128], ["O", 0.1751, 0.2991, 0.7691], ["N", 0.6751, 0.852, 0.6811], ["O", 0.4728, 0.4599, 0.9572], ["Ti", 0.621, 0.3456, 0.7632], ["Ti", 0.3179, 0.2989, 0.9319], ["Ti", 0.6562, 0.0111, 0.7018], ["O", 0.3206, 0.1476, 0.6814], ["O", 0.9965, 0.4808, 0.6797], ["N", 0.0259, 0.5148, 0.8785], ["Ti", 0.1655, 0.4491, 0.8885], ["Ti", 0.2186, 0.3487, 0.8121], ["Tb", 0.4059, 0.7886, 0.8665], ["N", 0.0362, 0.3001, 0.908], ["O", 0.8523, 0.1853, 0.8606], ["O", 0.1348, 0.0937, 0.7322], ["O", 0.4998, 0.3237, 0.9119], ["O", 0.8259, 0.1661, 0.6815], ["N", 0.6771, 0.0231, 0.786], ["Ti", 0.7612, 0.0489, 0.8278], ["Ti", 0.1476, 0.7391, 0.7971], ["O", 0.148, 0.1546, 0.824], ["O", 0.6337, 0.3284, 0.6779], ["Ti", 0.4772, 0.6815, 0.7062], ["N", 0.5045, 0.5174, 0.6854], ["N", 0.9763, 0.9751, 0.9559], ["O", 0.9473, 0.8213, 0.9054], ["O", 0.7985, 0.6546, 0.6784], ["Ti", 0.1707, 0.9745, 0.7041], ["Ti", 0.0299, 0.1171, 0.7605], ["O", 0.0382, 0.7985, 0.7253], ["Ti", 0.9958, 0.3263, 0.7005], ["N", 0.7767, 0.7889, 0.7351], ["N", 0.2294, 0.7119, 0.7621], ["N", 0.1388, 0.3184, 0.6838], ["Ti", 0.087, 0.7201, 0.8691], ["Ti", 0.9169, 0.8368, 0.8202], ["Ti", 0.5154, 0.7374, 0.9329], ["O", 0.7978, 0.6633, 0.9571], ["O", 0.174, 0.8457, 0.6772], ["O", 0.0524, 0.8549, 0.8457], ["O", 0.9158, 0.233, 0.8043], ["Ti", 0.6644, 0.5062, 0.9344], ["Ti", 0.4933, 0.1486, 0.7027], ["O", 0.6236, 0.1441, 0.7302], ["O", 0.3414, 0.1568, 0.9554], ["O", 0.5705, 0.4588, 0.8577], ["O", 0.9986, 0.5359, 0.8158], ["Ti", 0.832, 0.8402, 0.9298], ["N", 0.6422, 0.4826, 0.7898], ["N", 0.3401, 0.6839, 0.6839], ["O", 0.1784, 0.2915, 0.9584], ["O", 0.5466, 0.8838, 0.9088], ["O", 0.2188, 0.7433, 0.84], ["N", 0.5679, 0.8667, 0.7343], ["O", 0.6035, 0.7236, 0.7926], ["O", 0.3575, 0.6974, 0.9606], ["Ti", 0.9817, 0.1568, 0.9387], ["O", 0.7705, 0.5231, 0.7328], ["O", 0.2705, 0.929, 0.7973], ["N", 0.2045, 0.7993, 0.9007], ["O", 0.7678, 0.3824, 0.8438], ["O", 0.0747, 0.4491, 0.734], ["Tb", 0.8775, 0.3788, 0.9243], ["O", 0.9993, 0.965, 0.68], ["Ti", 0.6959, 0.054, 0.8902], ["Ti", 0.6123, 0.3176, 0.8744], ["Tb", 0.3412, 0.141, 0.8181], ["O", 0.5124, 0.0432, 0.9597], ["O", 0.3335, 0.0072, 0.7255], ["Ti", 0.6872, 0.8613, 0.7648], ["O", 0.9142, 0.9571, 0.7814], ["O", 0.192, 0.8245, 0.9609], ["O", 0.3937, 0.3842, 0.8141], ["O", 0.8447, 0.0106, 0.9074], ["O", 0.7626, 0.4899, 0.904], ["O", 0.7839, 0.3545, 0.7763], ["N", 0.6571, 0.1978, 0.903], ["Tb", 0.0288, 0.1296, 0.8687], ["Ti", 0.8213, 0.8248, 0.6943], ["N", 0.9564, 0.7169, 0.7879], ["Ti", 0.4984, 0.5381, 0.8815], ["Ti", 0.9465, 0.396, 0.8441], ["N", 0.5217, 0.0249, 0.6792], ["O", 0.3099, 0.6317, 0.9067]]}, "definitions": "The barrier for holes is the channel's valence edge less the insulator's, and that for electrons is the insulator's conduction edge less the channel's. By our own rule, the glass's valence edge passes over one filled level for every 20 anions, which in oxides usually puts it 0.2 to 0.7 eV under the highest, and with nitrogen can put it further. Its conduction edge passes over up to as many empty levels that are spread over fewer than ten atoms.", "run_times": ["r²SCAN and HSE06 on the channel's crystal in our DFT code (4 atoms): 11 s on 16 vCPUs (Intel Xeon).", "melt, quench and vibrations of the glass with PET-MAD, 6 runs (106 atoms): 1,986 to 2,286 s each on 4 vCPUs (AMD EPYC).", "r²SCAN relaxation of the glass in our DFT code, 6 runs (106 atoms): 221 to 423 s each on 16 vCPUs (Intel Xeon).", "levels of the glass in our DFT code, once with HSE06 and twice with dielectric-dependent PBE0, 6 runs (106 atoms): 435 to 721 s each on 16 vCPUs (Intel Xeon).", "melt and quench of the insulator on the channel with PET-MAD, 10 runs (282 atoms): 935 to 2,429 s each on 16 vCPUs (AMD EPYC, Intel Xeon).", "r²SCAN relaxation of the stack in our DFT code, 10 runs (372 atoms): 418 to 1,130 s each on 16 vCPUs (Intel Xeon)."]}